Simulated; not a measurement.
{"formula": "ZnHSe", "space_group": "C2/m", "property": "refractive index and optical absorption", "method": {"name": "r²SCAN+rVV10 by independent particles, moved to HSE06's gap, without excitons, local fields, phonons or spin–orbit coupling", "program": "dft", "known_error": "In our tests on 54 crystals with direct gaps over 1.2 eV, it missed the refractive index measured below the gap by 3% on average, while Abbe numbers were about a quarter too high, and absorption near the edge was often only half the measured."}, "notes": ["Local fields would lower the index and the absorption most for light polarised perpendicular to its layers. In our tests on four layered semiconductors, that index less the one within the layers was 0.2 to 0.6 too high, so a large birefringence may be half the real one, and a small one many times too small or of the wrong sign.", "The onsets share the error of HSE06's gap. In our tests on 150 semiconductors to which it gave 1 to 4 eV, HSE06 missed the measured gap by 0.3 eV on average, and was up to about 1 eV too narrow in ionic ones.", "The remaining notes are on the crystal's structure and ground state.", "The gap in r²SCAN+rVV10 is typically 20 to 30% too narrow, by our tests."], "caution": "Some of these results are doubtful; see the notes after them.", "values": {"refractive_index_at_long_wavelengths": 2.16, "electronic_permittivity": 4.69, "refractive_index_at_589_nm": 2.27, "refractive_index_at_589_nm_by_polarisation": {"perpendicular to the ab plane": 2.14, "along b": 2.32, "at 3° from a": 2.34}, "birefringence_at_long_wavelengths": 0.159, "birefringence_at_589_nm": 0.202, "abbe_number": 15, "onset_of_direct_absorption_at_1_per_μm_eV": 3.5, "onset_above_band_gap_eV": 0.47, "onset_of_direct_absorption_at_10_per_μm_eV": 3.73, "direct_absorption_at_589_nm_per_μm": 0, "efficiency_of_an_ideal_solar_cell_0.5_μm_thick_by_direct_absorption_percent": 1.3}, "structure": {"cell": {"a": 6.965, "b": 4.02, "c": 8.983, "beta": 103.94}, "sites": [["Zn", "4i", 0.1325, 0, 0.3917], ["H", "4i", 0.0509, 0, 0.9935], ["Se", "4i", 0.2271, 0, 0.6928]], "relaxed_in": "r²SCAN+rVV10", "starting_structure": "a calculated one from the Alexandria database"}, "ground_state": {"method": "r²SCAN+rVV10", "program": "dft", "energy_above_hull_meV_per_atom": 105, "magnetic_order": "none"}, "notes_on_the_results": {"notes": ["Every transition is moved up by 0.66 eV, which makes the least direct gap 3.03 eV, as in HSE06. That is also its band gap.", "The transition across r²SCAN+rVV10's least direct gap, at Γ, is forbidden or nearly so: its Kane energy 2|p|²/m is under 0.01 eV. The first transition at that point whose mean Kane energy is 1 eV or more lies 0.71 eV higher.", "Direct absorption that is under 1 per μm, but can still matter in a thick piece, begins at the least direct gap of 3.03 eV.", "Some polarisation reaches 1 per μm at 3.49 eV, and at 3.89 eV all of them do, a spread of 0.40 eV. The first polarisation lies along b and the last perpendicular to the ab plane, 90° apart.", "Up to 10 eV, the mean ε₂, smoothed by 0.1 eV, has peaks of 10 at 6.2 eV and 13 at 7.6 eV.", "Sunlight (AM1.5G) offers 1.7 mA/cm² above the band gap of 3.03 eV, of which a film 500 nm thick on a mirror, with no reflection at its front, absorbs 0.5. With only the radiative loss of a perfect absorber with that gap, a film's efficiency would be 1.3%.", "Spin–orbit coupling, which is left out, narrows the least direct gap by 0.14 eV, and may move the onsets by as much.", "The remaining notes are on the crystal's structure and ground state.", "The crystal's relaxation began in space group P-1 with 6 atoms in the primitive cell, and ended within 0.03 Å of the higher symmetry of space group C2/m."]}, "run_times": {"this_property": ["HSE06 single point (6 atoms, 96 k-points): 12 s on 16 vCPUs (Intel Xeon).", "r²SCAN+rVV10 single point with independent-particle optics (6 atoms, 147 k-points, 54 bands, k·p interpolation between the k-points): 64 s on 4 vCPUs (Intel Xeon).", "r²SCAN+rVV10 single point with independent-particle optics (6 atoms, 147 k-points, 1 k-point for the optics, 11 empty bands): 30 s on 4 vCPUs (Intel Xeon).", "Together these used 9.5 vCPU-minutes."]}}